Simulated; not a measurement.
{"formula": "PbS", "space_group": "Fm-3m", "property": "sound speeds, the Debye temperature, and rough estimates of the thermal conductivity", "method": {"name": "Christoffel's equation for sound, starting from the crystal as relaxed in r²SCAN+D4", "program": "dft", "run_in": "r²SCAN+D4", "by_quantity": ["Debye temperature, longitudinal speed of sound, transverse speed of sound: r²SCAN+D4, from the elastic constants"], "in_general": "The elastic constants, from strained cells in the ground state's own method, give the speeds and the Debye temperature. Cahill's model gives the conductivity of a glass, and Slack's formula a rough one for the crystal, with no scattering calculated and the anharmonicity guessed from Poisson's ratio. In our test on 51 measured crystals, with r²SCAN's elastic constants, Slack's was typically off by a factor of 2.6, either way. The ground state's own program gives the stresses. Our own scripts fit the elastic constants to them, and apply the published formulas."}, "structure": {"cell": {"a": 5.951}, "sites": [["Pb", "4a", 0, 0, 0], ["S", "4b", 0.5, 0.5, 0.5]], "relaxed_in": "r²SCAN+D4", "starting_structure": "a measured one from the Crystallography Open Database"}, "values": {"longitudinal_sound_speed_of_a_polycrystal_in_km/s": 3.69, "shear_sound_speed_of_a_polycrystal_in_km/s": 2.09, "Debye_mean_of_the_sound_speeds_in_km/s": 2.25, "highest_sound_speed_in_any_direction_in_km/s": 4.37, "lowest_sound_speed_in_any_direction_in_km/s": 1.65, "acoustic_impedance_of_a_polycrystal_in_MRayl": 27.9, "Debye_temperature_from_the_elastic_constants_in_K": 225, "least_lattice_thermal_conductivity_at_300_K_by_Cahill's_model_in_W/(m_K)": 0.48, "lattice_thermal_conductivity_at_300_K_by_Slack's_formula_in_W/(m_K)": 10.9}, "notes_on_the_results": {"notes": ["Sound, from the elastic constants by the DFT code's r²SCAN+D4: in a polycrystal 3.69 km/s lengthwise and 2.09 in shear, from a bulk modulus of 58.9 GPa, a shear modulus of 33.0 GPa and a density of 7.54 g/cm³. Its acoustic impedance is 27.9 MRayl.", "The three waves' speeds in km/s are 4.37, 1.65 and 1.65 along a. Over all directions they range from 1.65 to 4.37.", "Debye temperature: 225 K, from a mean speed of 2.25 km/s, which is over the single crystal's directions and weights the slowest waves most.", "Cahill's model gives 0.48 W/(m K) at 300 K for the conductivity that its lattice would have as a glass, which is roughly the least that it could have.", "Slack's formula gives 11 W/(m K) at 300 K, for 2 atoms in the primitive cell and a Grüneisen parameter of 1.57, which is only guessed from Poisson's ratio, 0.26. No scattering of phonons was calculated.", "A scan of these strained cells with the program dftd4 found no sharp step in D4."]}, "run_times": {"this_calculation": ["r²SCAN+D4 relaxation in a fixed cell for the elastic constants, 3 runs (2 atoms, 1,024 k-points, 1 step): 2 to 6 s each on 4 vCPUs, summing to 14 s.", "dftd4, D4 dispersion coefficients under strain (2 atoms): 1 s on 4 vCPUs (AMD EPYC).", "Together these used 60 vCPU-seconds."]}}